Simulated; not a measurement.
{"formula": "CaNbO3", "space_group": "Pnma", "property": "lattice thermal conductivity", "of": {"temperature_K": 300}, "method": {"name": "the phonons' Boltzmann equation with three-phonon, four-phonon and isotope scattering but none by electrons, and wave-like tunnelling between branches, on forces from r²SCAN", "program": "The DFT code, phono3py 4.13 and FourPhonon 1.3, with our own scripts for the force constants", "known_error": "In our test on six metals, against the lattice's part in published calculations that have the electrons' scattering, three came within 15% and three were about 2 to 4 times too high, and four carbides and nitrides that we checked for their high values were 4 to 9 times too high."}, "notes": ["The crystal is taken as perfectly ordered, and any mixing of its elements on one kind of site, as in a solid solution, would usually lower the conductivity, and greatly if their masses differ widely.", "The conductivity is a mean over directions, for the perfect lattice as it is at 0 K, whether or not that survives to this temperature.", "The force constants were fitted to the forces in 70 randomly displaced supercells, without the long-range forces of Born charges, which need a gap.", "In r²SCAN the crystal has no gap, or one of under 0.1 eV. Heat that electrons carry, which is most of a good metal's, is left out, and so is their scattering of phonons. In our test, InAs, InSb and black phosphorus, whose calculated gaps are under 0.1 eV, came within 13% of their measured conductivities. Cu, TiC and θ-TaN came within 15% of the lattice's part in published calculations that have that scattering, but W was 4 times as high. Al was about 2 to 3.5 times as high as published even without it.", "The strongest bonds set the cubic forces' share, which says little of a loosely held atom.", "The carriers' medians are weighted by the heat that each mode carries, and that of the free path needn't be the product of the other two. These medians follow whichever modes still carry the heat, so more scattering can raise them.", "Branches are counted from the lowest at each wavevector.", "The phonons' mesh has 315 wavevectors, and a listed mode's share of the heat is that of all its equivalent wavevectors together. The modes nearest Γ also stand for the longer waves that the mesh misses, so their shares, and those of the lowest frequencies, depend on the mesh.", "Tunnelling between branches is in the conductivity, and is left out of the shares of the heat and of the medians. Tunnelling isn't calculated again for any figure in grains, with one isotope or without four-phonon scattering.", "The grains' walls are taken to scatter every phonon.", "The heat capacity and the diffusivity too are the vibrations' alone.", "The supercells' electrons are smeared by 0.2 eV, which weakens any anomaly that comes from the Fermi surface.", "Wavevectors q are in the reciprocal axes of the conventional cell."], "structure": {"cell": {"a": 5.654, "b": 7.871, "c": 5.494}, "sites": [["Ca", "4c", 0.0516, 0.25, 0.4904], ["Nb", "4a", 0, 0, 0], ["O", "4c", 0.4748, 0.25, 0.5842], ["O", "8d", 0.2043, 0.5445, 0.6999]], "relaxed_in": "r²SCAN", "starting_structure": "a calculated one from the Materials Project"}, "values": {"conductivity_W_per_m_K": 5.8, "conductivity_by_axis_W_per_m_K": {"a": 5.6, "b": 5.8, "c": 5.9}, "isotopically_pure_conductivity_W_per_m_K": 5.8, "conductivity_in_100_nm_grains_W_per_m_K": 4.5, "lattice_thermal_diffusivity_mm2_per_s": 2.1, "isochoric_heat_capacity_MJ_per_m3_K": 2.73, "heat_carriers": {"median_free_path_nm": 23, "median_speed_km_per_s": 3.6, "median_lifetime_ps": 5.5, "percent_of_heat_capacity_that_carries_half_the_heat": 1.0}, "frequency_below_which_heat_is_carried_cm-1": {"50%": 87, "90%": 257}, "percent_of_heat_by_frequency_cm-1": {"0 to 50": 21, "50 to 100": 38, "100 to 150": 16, "150 to 200": 8, "200 to 250": 5, "250 to 300": 3, "300 to 350": 2, "350 to 400": 2, "over 400": 3}, "percent_of_heat_by_branch": {"1": 24, "2": 22, "3": 24, "4": 3, "5": 1, "6": 0, "7 to 60": 26}, "modes_that_carry_the_most_heat": [{"branch": 3, "at": "q = (0, 0, 1/9)", "equivalent_wavevectors": 2, "frequency_cm-1": 50, "speed_km_per_s": 7.3, "lifetime_ps": 25, "percent_of_heat": 3.9}, {"branch": 3, "at": "q = (1/7, 1/5, 1/9)", "equivalent_wavevectors": 8, "frequency_cm-1": 103, "speed_km_per_s": 6.8, "lifetime_ps": 5.4, "percent_of_heat": 2.8}, {"branch": 3, "at": "q = (0, 1/5, 1/9)", "equivalent_wavevectors": 4, "frequency_cm-1": 80, "speed_km_per_s": 7.0, "lifetime_ps": 8.1, "percent_of_heat": 2.5}, {"branch": 3, "at": "q = (1/7, 1/5, 0)", "equivalent_wavevectors": 4, "frequency_cm-1": 90, "speed_km_per_s": 7.2, "lifetime_ps": 7.2, "percent_of_heat": 2.5}, {"branch": 3, "at": "q = (1/7, 0, 1/9)", "equivalent_wavevectors": 4, "frequency_cm-1": 85, "speed_km_per_s": 7.2, "lifetime_ps": 6.7, "percent_of_heat": 2.2}, {"branch": 3, "at": "q = (0, 1/5, 0)", "equivalent_wavevectors": 2, "frequency_cm-1": 69, "speed_km_per_s": 7.6, "lifetime_ps": 8.7, "percent_of_heat": 2.1}, {"branch": 3, "at": "q = (1/7, 0, 0)", "equivalent_wavevectors": 2, "frequency_cm-1": 63, "speed_km_per_s": 7.2, "lifetime_ps": 9.9, "percent_of_heat": 2.1}, {"branch": 2, "at": "q = (0, 1/5, 1/9)", "equivalent_wavevectors": 4, "frequency_cm-1": 48, "speed_km_per_s": 4.2, "lifetime_ps": 17, "percent_of_heat": 2.0}], "heat_capacity_weighted_anharmonic_linewidth_percent_of_frequency": 2.1, "cubic_forces_at_classical_thermal_displacements_percent_of_harmonic": 16, "four_phonon_percent_of_heat_carrying_phonons_scattering": 8, "tunnelling_percent_of_conductivity": 9}, "ground_state": {"method": "r²SCAN", "program": "dft", "energy_above_hull_meV_per_atom": 62, "magnetic_order": "none"}, "notes_on_the_results": {"notes": ["The conductivity would be 8% higher without four-phonon scattering, and unchanged in the relaxation-time approximation.", "Our own correction for the longest sound waves, which phono3py's mesh samples poorly, gives 13% of the conductivity.", "A separate calculation of its harmonic spectrum, by frozen waves, found no imaginary mode at its own wavevectors."]}, "run_times": {"this_property": ["Drawing of randomly displaced supercells: 2 s on 4 vCPUs (AMD EPYC).", "r²SCAN single point, 74 runs: from 29 s (60 atoms, 30 k-points) to 3.9 min (100 atoms, 36 k-points) on 16 vCPUs, summing to 2.1 h.", "phono3py and FourPhonon, phonon Boltzmann transport with three-phonon scattering and randomly sampled four-phonon processes, after a fit of force constants to given forces (20 atoms, 315 three-phonon q-points): 4.4 min on 16 vCPUs (Intel Xeon).", "Together these used 35 vCPU-hours."]}}